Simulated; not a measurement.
{"fragment": "cyclo[C(CH3)N(CH3)SiH2N(CH3)]", "formula": "SiC4H11N2", "face": "NiSi(010)", "about": "Part of a network of reactions for the thermal atomic layer deposition of NiSi on itself. The slab was cut from the crystal at rev-vdW-DF2's lattice (a = 5.156, b = 3.364, c = 5.600 Å), and is 6.7 Å thick, with its lowest 40% of atoms held and Ni and Si outermost. In rev-vdW-DF2 its surface energy is 16% above that of the lowest face that was tried, (111), at chemical potentials midway between those of the film's equilibria with its two neighbouring solids. In rev-vdW-DF2's tests of this slab with Cl, CO and an adatom, a finer k-mesh than the energies' moved an energy of adsorption by up to 0.01 eV (0.9%), a wider cell (where the site was the same) by 0.05 eV (3.9%), and more held layers by 0.03 eV (2.3%), where the percentages are of those energies' mean size. Large adsorbates in the wide cell also shift the top atoms sideways, by up to 0.5 Å, which those tests don't cover. ", "method": "Plane-wave PAW DFT. rev-vdW-DF2 made the structures and vibrations, from starts that learned potentials proposed, and r²SCAN+rVV10, optB88-vdW and RPBE are single points on those structures. optB88-vdW is close kin to rev-vdW-DF2, so their agreement shows little, and RPBE has no dispersion, so it binds large fragments too weakly. A star marks what is adsorbed. Each fragment is alone in its cell on a clean face, where a film that grows is crowded and rough. Energies are electronic, with no zero-point energy unless they say so. The slab is Ni40Si40, with its lowest 32 atoms held, in a cell of 1.16 nm² by 22.5 Å, with a dipole correction. Its k-mesh is 2×2 shifted for structures and 3×3 shifted for energies, which are extrapolated from a Gaussian smearing of 0.2 eV. Each energy had a search for lower electronic states. rev-vdW-DF2's also tested for a magnet, and the other methods have spin only where it found one. Free molecules and solids were relaxed in rev-vdW-DF2 too, in cells and meshes of their own, and each method has one cutoff for them and the slab. Atoms count as bonded within 1.22 times the sum of their covalent radii plus 0.1 Å, and hollows of different stacking aren't told apart. Wavenumbers are with the slab held still, so by the reduced mass the stretch of a bond to one of its atoms is too low, by up to about half where that atom is much the lighter.", "search": "The learned potential PET-MAD relaxed 112 starts, which were made by docking it at random sites. It then tried 96 changes to the lowest. Another learned potential relaxed 144 more starts. DFT relaxed 3 of the proposed structures.", "known_errors": ["Against 9 binding energies of H, O and small molecules on Ru, Rh and Ir, derived from measurements, the mean absolute error was 0.33 eV (29% of the mean size) in rev-vdW-DF2, 0.49 (43%) in r²SCAN+rVV10, 0.33 (29%) in optB88-vdW and 0.29 (25%) in RPBE. In rev-vdW-DF2, all of them were too strong. RPBE's error is mostly that of NH₃ and two alkanes, which it binds too weakly or not at all. In rev-vdW-DF2, 7 differences between them of over 0.2 eV (0.61 on average) were 25% off, and 100% had the right sign. So rev-vdW-DF2 missed our pass mark (0.2 eV and 25%, with differences under 50% off and 85% right in sign). Trends between faces are barely tested. No measured case had a halogen, a precursor or a large ligand, or was on Mo or a compound.", "A random 75 early fragments were searched again, about three times as hard and from another seed. In rev-vdW-DF2 that found a state over 0.1 eV lower (3% of a mean formation energy) in 6 of them, by at most 0.8 eV. The larger ones among them had had about 50 to 65 starts on PET-MAD, where later ones have 112."], "first_starts_that_became_something_else_on_PET-MAD": {"[CH3][N]1[SiH2]2[N]([CH3])[C]12[CH3]*": 54, "SiH2N(C(CH3)(NCH3))(CH3)*": 15, "[CH3][N]1[SiH]2[N]([CH3])[C]12[CH3]* + H*": 6, "cyclo[C(CH3)N(CH3)SiHN(CH3)]* + H*": 4, "others": 1}, "formation_energy_eV": {"reaction": "4 CH4(g) + 2 NH3(g) + SiH4(g) → cyclo[C(CH3)N(CH3)SiH2N(CH3)]* + 7.5 H2(g)", "rev-vdW-DF2": 1.83, "r²SCAN+rVV10": 2.06, "optB88-vdW": 1.86, "RPBE": 4.64, "range": "2.81 eV, 108% of their mean size (0.23 eV without RPBE)", "signs": "agree"}, "in_rev-vdW-DF2": {"bonded": "C to 1 Si; N to 1 Ni; Si to 2 Ni and 1 Si; H to 1 Ni; N to 1 Si", "bonds_to_the_slab_Å": {"C5–Si(s)": [2.0], "N6–Ni(s)": [2.06], "Si11–Si(s)": [2.4], "Si11–Ni(s)": [2.48, 2.79], "H12–Ni(s)": [1.7], "N14–Si(s)": [1.83]}, "own_bonds_Å": {"C1–C5": 1.51, "C5–N6": 1.51, "N6–C7": 1.47, "N6–Si11": 1.83, "Si11–H12": 1.66, "Si11–H13": 1.5, "C5–N14": 1.5, "Si11–N14": 2.21, "N14–C15": 1.48}, "bader_charge_e": -1.1, "bader_charges_e": {"C1": 0.02, "C5": 0.01, "N6": -1.31, "C7": 0.32, "Si11": 2.03, "N14": -1.41, "C15": 0.29}, "work_function_eV": {"clean": 5.01, "with_it": 4.08}, "d_band_centre_of_the_bonded_atoms_when_clean_eV": -1.77, "largest_move_of_a_slab_atom_Å": 0.27, "poses_and_their_eV_above_it_on_the_structures_mesh": [["C to 1 Si; N to 1 Ni; Si to 2 Ni and 1 Si; H to 1 Ni; N to 1 Si", 0.0], ["C to 1 Ni and 1 Si; N to 1 Si (×2); Si to 2 Ni and 1 Si; H to 1 Ni", 0.2], ["C to 1 Si; Si to 2 Ni; H to 1 Ni; N to 1 Si", 0.26]], "structure_Å": "C1 0.00 0.00 2.93; H2 0.01 0.50 3.91; H3 -1.01 -0.40 2.75; H4 0.69 -0.86 2.98; C5 0.39 0.90 1.78; N6 1.73 1.60 1.90; C7 2.72 1.06 2.84; H8 3.63 1.67 2.78; H9 3.00 0.03 2.56; H10 2.35 1.08 3.88; Si11 1.32 3.37 1.79; H12 2.89 3.91 1.81; H13 0.98 3.90 3.15; N14 -0.48 2.11 1.60; C15 -1.41 2.44 2.70; H16 -1.83 3.44 2.50; H17 -0.88 2.49 3.66; H18 -2.24 1.73 2.77; Si(s) 0.78 -0.02 0.04; Ni(s) 2.44 1.58 -0.03; Si(s) 0.75 4.94 0.07; Ni(s) 3.02 4.08 0.13; Si(s) -1.28 2.40 -0.03"}, "run_times": ["a search for a fragment's poses with the learned potential PET-MAD (98 atoms): 706 s on 16 vCPUs (AMD EPYC).", "relaxations with a learned potential, and not DFT (98 atoms): 19 s on one shared H100.", "rev-vdW-DF2 relaxation of a slab, 4 runs (80 to 98 atoms): 40 to 113 s each on 16 vCPUs (AMD EPYC, Intel Xeon).", "rev-vdW-DF2 single point on a slab, with a search for lower electronic states, 3 runs (80 to 98 atoms): 25 to 288 s each on 16 vCPUs (AMD EPYC, Intel Xeon).", "r²SCAN+rVV10 single point on a slab, with a search for lower electronic states, 2 runs (80 to 98 atoms): 243 to 663 s each on 16 vCPUs (Intel Xeon).", "optB88-vdW single point on a slab, with a search for lower electronic states, 2 runs (80 to 98 atoms): 47 to 48 s each on 16 vCPUs (AMD EPYC, Intel Xeon).", "RPBE single point on a slab, with a search for lower electronic states, 2 runs (80 to 98 atoms): 28 to 101 s each on 16 vCPUs (AMD EPYC, Intel Xeon).", "rev-vdW-DF2 force constants of an adsorbate by finite differences in the DFT code, 3 runs (98 atoms): 410 to 1,649 s each on 16 vCPUs (AMD EPYC, Intel Xeon)."]}